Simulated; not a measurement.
{"formula": "Th(TeO3)2", "space_group": "P2_1/c", "property": "relaxed structure and formation energy", "method": {"name": "r²SCAN", "program": "our DFT code", "known_error": "On oxides and halides in our tests, it missed measured formation enthalpies by 0.07 eV per atom and volumes by 1% on average. Its competing phases and elements may have used any of our builds. Put on one zero, their energies agreed within 0.13 meV per atom in nine of ten, but about one magnetic run in fifty ended in another state."}, "notes": ["A learned potential took the relaxation's first steps, and DFT finished it. No distortion of lower symmetry was looked for, except any that an order of spins or orbitals brings, so the crystal may be unstable against one.", "The values with spin–orbit coupling rest on a further run, with no atom moved. All the others leave it out. In our tests on ThN and ThTe, the coupling raised the formation energy by 0.01 eV per atom in our DFT code, but by 0.06 and 0.03 in VASP.", "The hull is built from a list of measured and predicted phases of these elements, in the same method. Most of those were relaxed by a learned potential and then loosely by DFT, which in a few left the potential's cell as it was.", "In our tests the cohesive energies of Th to Cm missed by up to 1 eV per atom.", "A label such as Te1 counts that element's sites, in the structure's order.", "The formation energy is relative to fcc Th, trigonal Te and O₂ molecules.", "Our list of phases has no other structure of this formula, so none was compared.", "Thorium has no stable isotope, so this crystal is radioactive.", "The gap in r²SCAN is typically 20 to 30% too narrow, by our tests."], "structure": {"cell": {"a": 7.228, "b": 11.294, "c": 8.701, "beta": 124.44}, "sites": [["Th", "4e", 0.2497, 0.0928, 0.0086], ["Te", "4e", 0.2231, 0.074, 0.4576], ["Te", "4e", 0.3014, 0.7222, 0.5654], ["O", "4e", 0.0306, 0.0194, 0.707], ["O", "4e", 0.0716, 0.2192, 0.3967], ["O", "4e", 0.1147, 0.5979, 0.5473], ["O", "4e", 0.3468, 0.0984, 0.3182], ["O", "4e", 0.4625, 0.7478, 0.3205], ["O", "4e", 0.4926, 0.5994, 0.5838]], "relaxed_in": "r²SCAN", "before_relaxation": {"source": "a calculated one from the Materials Project", "space_group": "P2_1/c", "cell": {"a": 7.22, "b": 11.269, "c": 8.663, "beta": 124.71}, "sites": [["Th", "4e", 0.2492, 0.0932, 0.009], ["Te", "4e", 0.2261, 0.073, 0.462], ["Te", "4e", 0.2994, 0.7232, 0.5604], ["O", "4e", 0.0266, 0.0223, 0.7037], ["O", "4e", 0.0707, 0.2178, 0.3952], ["O", "4e", 0.1128, 0.599, 0.5435], ["O", "4e", 0.3504, 0.0965, 0.3224], ["O", "4e", 0.4629, 0.7479, 0.318], ["O", "4e", 0.4903, 0.5995, 0.5803]]}}, "values": {"formation_energy_eV_per_atom": -2.135, "energy_above_hull_meV_per_atom": 0, "cohesive_energy_eV_per_atom": 5.19, "band_gap_eV": 4.19, "gap_is_direct": false, "least_direct_gap_eV": 4.22, "density_g_per_cm3": 6.61, "volume_Å3_per_atom": 16.27, "magnetic_order": "none", "formation_energy_with_spin_orbit_eV_per_atom": -2.123, "band_gap_with_spin_orbit_eV": 4.11, "least_direct_gap_with_spin_orbit_eV": 4.15, "dimensions_of_bonding": 3, "is_polar": false, "nearest_neighbours_Å": {"Te–O": 1.86, "Th–O": 2.32}, "neighbours": {"Th": "8 O at 2.32 to 2.63 Å", "Te1 and Te2": "3 O at 1.86 to 1.90 Å [TeO₃ trigonal pyramid]", "O1, O2, O4 and O5": "1 Te at 1.86 to 1.89 Å and 1 Th at 2.32 to 2.47 Å", "O3 and O6": "1 Te at 1.89 to 1.90 Å and 2 Th at 2.39 to 2.63 Å"}, "lowest_mixture_of_other_formulas": [{"formula": "TeO2", "space_group": "P4_32_12", "share_of_atoms": 0.667, "formation_energy_eV_per_atom": -1.056, "structure_is_from": "the Materials Project"}, {"formula": "ThO2", "space_group": "Fm-3m", "share_of_atoms": 0.333, "formation_energy_eV_per_atom": -4.194, "structure_is_from": "the Materials Project"}], "energy_above_that_mixture_meV_per_atom": -32}, "measured": ["Measured on ThTe2O6 (cubic): density 5.95 g/cm³ (X-ray density, powder X-ray diffraction)."], "notes_on_the_results": {"notes": ["Through its 8 O, Th shares edges with 2 Th and 1 Te, and corners with 6 Te. Through its 3 O, Te1 shares corners with 3 Th. Through its 3 O, Te2 shares an edge with 1 Th, and corners with 3 Th.", "The relaxed crystal is itself among the listed phases, one from the Materials Project, and the Materials Project or the COD lists a sample in its space group.", "No moments survive from a start with parallel spins.", "The band gap is indirect, from Γ to a point near k = (0.25, 0, −0.05). At their nearest, the two edges' k-points lie 0.24 Å⁻¹ apart. The least direct gap lies at a point near k = (0.19, 0, −0.07). Here k is in the reciprocal axes of the conventional cell."]}, "run_times": {"relaxation_and_ground_state": ["The learned potential PET-MAD, first guess at the structure, which DFT may not use (36 atoms): 21 s on 4 vCPUs (AMD EPYC).", "Our DFT code, r²SCAN single point, 2 runs (36 atoms): 15 s (20 k-points, spin-polarised) and 22 s (90 k-points) on 16 vCPUs (AMD EPYC).", "Our DFT code, r²SCAN single point (36 atoms, 12 k-points): 18 s on 4 vCPUs (AMD EPYC).", "Our DFT code, r²SCAN relaxation (36 atoms, 20 k-points, 8 steps): 25 s on 16 vCPUs (AMD EPYC).", "Our DFT code, r²SCAN single point with band energies, 4 runs (36 atoms, 20 k-points): from 14 s (bands at 17 k-points) to 37 s (bands at 69 k-points) on 16 vCPUs (AMD EPYC), summing to 93 s.", "Our DFT code, r²SCAN+SOC single point with band energies (36 atoms, 12 k-points, bands at 15 k-points): 32 s on 16 vCPUs (AMD EPYC).", "Together these used 52 vCPU-minutes."]}}